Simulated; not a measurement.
{"formula": "Ag2SO4", "space_group": "Fddd", "property": "Seebeck coefficient against doping and temperature", "of": {"carriers": "electrons"}, "method": {"name": "Boltzmann equation at a constant relaxation time, on r²SCAN's bands with spin–orbit coupling", "program": "The DFT code and BoltzTraP2 26.3.1"}, "notes": ["BoltzTraP2 interpolated the bands from 213 k-points that symmetry leaves distinct, and misses further points near the edges by about 1 meV.", "Each mass is that of one parabolic band with as many electrons and the same conductivity or Seebeck coefficient.", "The values without an axis are for grains of all orientations side by side.", "While one sign of carrier conducts, the coefficient depends on how the relaxation time changes with energy, and not on its length. The second set of values has scattering in proportion to the density of states, which in doped crystals missed measurements by more, nearly always falling short, and sometimes had the wrong sign.", "The highest power factor is sought among the dopings of 10¹⁷ to 10²¹ per cm³ that give the coefficient the carriers' own sign, and leave the Fermi level within 0.5 eV of the gap.", "Doping only moves the Fermi level in the static crystal's bands, which is crude at 10²¹ per cm³. Phonon drag and polarons are left out, and whether the crystal can be so doped or so heated isn't calculated.", "The remaining notes are on the crystal's structure and ground state.", "r²SCAN puts Cu's and Ag's filled d levels too high, so such a compound's gap is typically 0.8 to 1.5 eV too narrow, and can close."], "caution": "Some of these results are doubtful; see the notes after them.", "structure": {"origin_choice": 2, "cell": {"a": 5.573, "b": 10.963, "c": 12.541}, "sites": [["Ag", "16f", 0.125, 0.4263, 0.125], ["S", "8a", 0.125, 0.125, 0.125], ["O", "32h", 0.0267, 0.2955, 0.4436]], "relaxed_in": "r²SCAN", "starting_structure": "a measured one from the Crystallography Open Database"}, "values": {"net_doping_per_cm3": [1e+18, 1e+19, 1e+20, 1e+21], "seebeck_coefficient_microvolt_per_K": {"300 K": [-398, -208, -66, null], "600 K": [-488, -293, -120, null], "900 K": [-542, -345, -162, null]}, "seebeck_coefficient_with_scattering_by_density_of_states_microvolt_per_K": {"300 K": [-349, -166, -42, null], "600 K": [-440, -246, -84, null], "900 K": [-492, -296, -119, null]}, "seebeck_coefficient_by_axis_microvolt_per_K": {"a": {"300 K": [-398, -208, -66, null], "600 K": [-488, -293, -120, null], "900 K": [-542, -345, -162, null]}, "b": {"300 K": [-398, -208, -66, null], "600 K": [-489, -293, -121, null], "900 K": [-542, -346, -162, null]}, "c": {"300 K": [-398, -208, -65, null], "600 K": [-488, -292, -120, null], "900 K": [-541, -344, -161, null]}}, "conductivity_over_relaxation_time_1e18_per_ohm_m_s": {"300 K": [0.059, 0.58, 5.6, null], "600 K": [0.057, 0.57, 5.5, null], "900 K": [0.056, 0.56, 5.4, null]}, "conductivity_over_relaxation_time_by_axis_1e18_per_ohm_m_s": {"a": {"300 K": [0.05, 0.5, 4.8, null], "600 K": [0.049, 0.49, 4.7, null], "900 K": [0.048, 0.48, 4.6, null]}, "b": {"300 K": [0.057, 0.56, 5.4, null], "600 K": [0.055, 0.55, 5.4, null], "900 K": [0.054, 0.54, 5.3, null]}, "c": {"300 K": [0.069, 0.69, 6.6, null], "600 K": [0.067, 0.67, 6.5, null], "900 K": [0.065, 0.65, 6.3, null]}}, "undoped_seebeck_coefficient_microvolt_per_K": {"900 K": -698}, "undoped_seebeck_coefficient_with_scattering_by_density_of_states_microvolt_per_K": {"900 K": -930}, "undoped_seebeck_coefficient_by_axis_microvolt_per_K": {"a": {"900 K": -590}, "b": {"900 K": -785}, "c": {"900 K": -713}}, "undoped_conductivity_over_relaxation_time_1e18_per_ohm_m_s": {"900 K": 0.00035}, "undoped_conductivity_over_relaxation_time_by_axis_1e18_per_ohm_m_s": {"a": {"900 K": 0.00032}, "b": {"900 K": 0.00033}, "c": {"900 K": 0.00041}}, "undoped_carriers_of_each_sign_per_cm3": {"900 K": 5500000000000000.0}, "fermi_level_above_the_conduction_band_bottom_eV": {"300 K": [-0.05, 0.02, 0.16, null], "600 K": [-0.16, -0.04, 0.14, null], "900 K": [-0.29, -0.11, 0.12, null]}, "conductivity_mass_in_electron_masses": {"300 K": [0.48, 0.48, 0.5, null], "600 K": [0.49, 0.49, 0.51, null], "900 K": [0.51, 0.51, 0.52, null]}, "seebeck_mass_in_electron_masses": {"300 K": [0.48, 0.48, 0.49, null], "600 K": [0.48, 0.48, 0.49, null], "900 K": [0.48, 0.49, 0.49, null]}, "highest_power_factor_over_relaxation_time_1e10_W_per_m_K2_s": {"300 K": 2.9, "600 K": 8.0, "900 K": 14}, "doping_at_that_power_factor_per_cm3": {"300 K": 3e+19, "600 K": 8e+19, "900 K": 1e+20}, "seebeck_coefficient_at_that_power_factor_microvolt_per_K": {"300 K": -135, "600 K": -132, "900 K": -136}, "gap_of_these_bands_eV": 1.67}, "ground_state": {"method": "r²SCAN", "program": "dft", "energy_above_hull_meV_per_atom": 0, "magnetic_order": "none"}, "notes_on_the_results": {"notes": ["The bands have a gap of 1.67 eV, against a gap of 1.69 eV without spin–orbit coupling.", "Within 0.3 eV of their bottom, the conduction bands have minima at Γ (one valley).", "The undoped values hang on the gap, and the coefficient above all on the assumption that electrons and holes have the same relaxation time. At 900 K they hold only for a perfect crystal, since a real one's defects can outnumber so few carriers. At 900 K the coefficient can be tens of μV/K off, since the sums count no state over 18 kT from the Fermi level. At 300 and 600 K the gap is too wide for the sums to give them.", "A null Seebeck coefficient at one doping is where the Fermi level would lie over 0.5 eV beyond the gap, which wasn't calculated.", "The remaining notes are on the crystal's structure and ground state.", "Its cell's b ends 7% longer than in the measured structure from which it began, which is beyond the usual error."], "on_the_method": {"known_error": "In our only tests with gaps over 1 eV in r²SCAN, on three oxides and TiCoSb, whose gaps reach 2.2 eV, it fell short of all 14 measured coefficients, typically by a third."}}, "run_times": {"this_property": ["r²SCAN+SOC single point with band energies, 3 runs (14 atoms, 4×4×4 k-mesh): from 17 s (bands at 51 k-points) to 37 s (bands at 149 k-points) on 16 vCPUs (AMD EPYC), summing to 73 s.", "BoltzTraP2, band interpolation and Boltzmann transport (14 atoms, 10 bands, 213 irreducible k-points): 5 s on 4 vCPUs (Intel Xeon).", "BoltzTraP2, band interpolation and search for valleys (14 atoms, 10 bands, 213 irreducible k-points): 2 s on 4 vCPUs (Intel Xeon).", "Together these used 20 vCPU-minutes."]}}